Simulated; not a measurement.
{"formula": "CrO3", "space_group": "Ama2", "property": "Seebeck coefficient against doping and temperature", "of": {"carriers": "holes"}, "method": {"name": "Boltzmann equation at a constant relaxation time, on HSE06's bands with spin–orbit coupling, as our own script fitted them to its levels and r²SCAN's", "program": "The DFT code and BoltzTraP2 26.3.1"}, "notes": ["BoltzTraP2 interpolated the bands from 245 k-points that symmetry leaves distinct, and misses further points near the edges by about 1 meV.", "Each mass is that of one parabolic band with as many holes and the same conductivity or Seebeck coefficient.", "While one sign of carrier conducts, the coefficient depends on how the relaxation time changes with energy, and not on its length. The second set of values has scattering in proportion to the density of states, which in doped crystals missed measurements by more, nearly always falling short, and sometimes had the wrong sign.", "Doping only moves the Fermi level in the static crystal's bands, which is crude at 10²¹ per cm³. Phonon drag and polarons are left out, and whether the crystal can be so doped or so heated isn't calculated.", "The remaining notes are on the crystal's structure and ground state.", "The gap in r²SCAN+rVV10 is typically 20 to 30% too narrow, by our tests."], "caution": "Some of these results are doubtful; see the notes after them.", "values": {"net_doping_per_cm3": [1e+18, 1e+19, 1e+20, 1e+21], "seebeck_coefficient_microvolt_per_K": {"300 K": [734, 536, 338, 149], "600 K": [802, 603, 405, 209], "900 K": [839, 641, 443, 246]}, "seebeck_coefficient_with_scattering_by_density_of_states_microvolt_per_K": {"300 K": [696, 498, 303, 127], "600 K": [774, 576, 378, 184], "900 K": [811, 613, 415, 218]}, "seebeck_coefficient_by_axis_microvolt_per_K": {"a": {"300 K": [708, 509, 312, 126], "600 K": [808, 611, 414, 230], "900 K": [908, 711, 514, 327]}, "b": {"300 K": [734, 536, 339, 148], "600 K": [801, 603, 404, 208], "900 K": [841, 643, 445, 248]}, "c": {"300 K": [735, 537, 340, 150], "600 K": [802, 603, 405, 208], "900 K": [835, 637, 438, 240]}}, "conductivity_over_relaxation_time_1e18_per_ohm_m_s": {"300 K": [0.011, 0.11, 1.1, 11], "600 K": [0.01, 0.1, 1.0, 9.6], "900 K": [0.0087, 0.087, 0.87, 8.4]}, "conductivity_over_relaxation_time_by_axis_1e18_per_ohm_m_s": {"a": {"300 K": [0.0011, 0.011, 0.1, 0.86], "600 K": [0.00082, 0.0082, 0.081, 0.77], "900 K": [0.00085, 0.0085, 0.085, 0.85]}, "b": {"300 K": [0.011, 0.11, 1.1, 10], "600 K": [0.0093, 0.093, 0.93, 8.9], "900 K": [0.0082, 0.082, 0.81, 7.9]}, "c": {"300 K": [0.022, 0.22, 2.2, 22], "600 K": [0.02, 0.2, 2.0, 19], "900 K": [0.017, 0.17, 1.7, 17]}}, "fermi_level_below_the_valence_band_top_eV": {"300 K": [-0.16, -0.1, -0.04, 0.04], "600 K": [-0.37, -0.25, -0.13, 0.0], "900 K": [-0.6, -0.42, -0.24, -0.05]}, "conductivity_mass_in_electron_masses": {"300 K": [2.5, 2.5, 2.5, 2.6], "600 K": [2.8, 2.8, 2.8, 2.9], "900 K": [3.2, 3.2, 3.2, 3.3]}, "seebeck_mass_in_electron_masses": {"300 K": [6.5, 6.5, 6.4, 6.0], "600 K": [5.4, 5.4, 5.4, 5.2], "900 K": [4.9, 4.9, 4.8, 4.7]}, "highest_power_factor_over_relaxation_time_1e10_W_per_m_K2_s": {"300 K": 24, "600 K": 42, "900 K": 51}, "doping_at_that_power_factor_per_cm3": {"300 K": 8e+20, "600 K": 1e+21, "900 K": 1e+21}, "seebeck_coefficient_at_that_power_factor_microvolt_per_K": {"300 K": 164, "600 K": 209, "900 K": 246}, "gap_of_these_bands_eV": 3.41}, "structure": {"cell": {"a": 5.684, "b": 8.253, "c": 4.683}, "sites": [["Cr", "4b", 0.25, 0.1033, 0], ["O", "4a", 0, 0, 0.1158], ["O", "4b", 0.25, 0.1192, 0.6679], ["O", "4b", 0.25, 0.2778, 0.1313]], "relaxed_in": "r²SCAN+rVV10", "starting_structure": "a calculated one from the Materials Project"}, "ground_state": {"method": "r²SCAN+rVV10", "program": "dft", "energy_above_hull_meV_per_atom": 43, "magnetic_order": "none"}, "notes_on_the_results": {"notes": ["The bands are r²SCAN's, corrected by a fit to HSE06's own levels at 82 k-points. Near the edges the fit misses a point that is left out of it by about 8 meV, on average.", "The bands have a gap of 3.41 eV, against a gap of 2.26 eV in r²SCAN with spin–orbit coupling.", "Within 0.3 eV of their top, the valence bands have maxima at the zone-boundary point k = (0.5, 0.5, 0.5) (2 valleys) and at a point near k = (0.5, 0, 0.62) (2 valleys, with one spin, 0.12 eV lower). Here k is in the reciprocal axes of the conventional cell. Valleys with a barrier of under 15 meV between them count as one. Where the coupling parts the spins, a valley that is named for a point may lie beside it.", "The values without an axis are for grains of all orientations side by side. It can conduct under 5% as well along a as it does at best, so the coefficient there is of little use.", "The highest power factor is sought among the dopings of 10¹⁷ to 10²¹ per cm³ that give the coefficient the carriers' own sign, and leave the Fermi level within 0.5 eV of the gap. At 600 and 900 K it is still rising at one of those limits."], "on_the_method": {"known_error": "In our only tests with gaps over 1 eV in r²SCAN, on three oxides and TiCoSb, whose gaps reach 2.2 eV, it fell short of all 14 measured coefficients, typically by a third."}}, "run_times": {"this_property": ["r²SCAN single point, 2 runs (8 atoms): 6 s (90 k-points) and 12 s (384 k-points) on 4 vCPUs (AMD EPYC).", "r²SCAN single point with band energies, 3 runs (8 atoms, 90 k-points): from 8 s (bands at 34 k-points) to 14 s (bands at 103 k-points) on 4 vCPUs (AMD EPYC), summing to 33 s.", "r²SCAN+SOC single point with band energies, 2 runs (8 atoms, 90 k-points): 14 s (bands at 76 k-points) and 24 s (bands at 192 k-points) on 16 vCPUs (AMD EPYC).", "r²SCAN+SOC single point with band energies, 2 runs (8 atoms, 90 k-points): 19 s (bands at 19 k-points) and 20 s (bands at 14 k-points) on 4 vCPUs (AMD EPYC).", "Gaussian-process model of a hybrid's correction to the bands, 4 runs: 2 to 5 s each on 4 vCPUs (AMD EPYC), summing to 12 s.", "HSE06+SOC single point with band energies, 3 runs (8 atoms, 48 k-points, light settings): from 88 s to 3.0 min (both of those: bands at 20 k-points) on 16 vCPUs (AMD EPYC), summing to 6.4 min.", "BoltzTraP2, band interpolation and Boltzmann transport (8 atoms, 18 bands, 245 irreducible k-points): 11 s on 4 vCPUs (AMD EPYC).", "BoltzTraP2, band interpolation and search for valleys (8 atoms, 18 bands, 245 irreducible k-points): 3 s on 4 vCPUs (AMD EPYC).", "Together these used 2.0 vCPU-hours."]}}